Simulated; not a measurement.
{"formula": "K3AcSb2O6", "space_group": "P-3m1", "property": "spin–orbit splittings at the band edges", "method": {"name": "r²SCAN with spin–orbit coupling", "program": "dft", "known_error": "In our tests on 11 semiconductors with no atom heavier than tellurium, r²SCAN's split-off energies were typically 5% under the measured ones (in Carrier and Wei, arXiv:cond-mat/0403409), while its gaps are usually too narrow, and its spin splittings have had only one test against measurement (Sakano et al., arXiv:1205.3005)."}, "notes": ["The bands, and so the gap, were made self-consistent with spin–orbit coupling, with no atom moved.", "The crystal has an inversion, which with time reversal keeps every level twofold, so no band's spins are split.", "The remaining notes are on the crystal's structure and ground state.", "The gap in r²SCAN is typically 20 to 30% too narrow, by our tests."], "values": {"r²SCAN_gap_without_the_coupling_eV": 3.44, "r²SCAN_gap_with_the_coupling_eV": 3.43, "valence_top_at": "L", "conduction_bottom_at": "K", "valence_spin_splitting_meV": 0, "valence_spin_splitting_coefficient_α_eV_Å": 0, "conduction_spin_splitting_meV": 0, "conduction_spin_splitting_coefficient_α_eV_Å": 0}, "structure": {"cell": {"a": 6.312, "c": 7.227}, "sites": [["K", "1a", 0, 0, 0], ["K", "2d", "1/3", "2/3", 0.3602], ["Ac", "1b", 0, 0, 0.5], ["Sb", "2d", "1/3", "2/3", 0.8383], ["O", "6i", 0.1797, 0.8203, 0.7053]], "relaxed_in": "r²SCAN", "starting_structure": "a calculated one from the Alexandria database"}, "ground_state": {"method": "r²SCAN", "program": "dft", "energy_above_hull_meV_per_atom": 0, "magnetic_order": "none"}, "notes_on_the_results": {"notes": ["Without the coupling, neither edge is a threefold level that lies clear of the other bands, so no split-off energy is given."]}, "run_times": {"this_property": ["r²SCAN+SOC single point with band energies (12 atoms, 4×4×4 k-mesh, with a search for the band edges over many further k-points): 3.3 min on 16 vCPUs (Intel Xeon)."]}}